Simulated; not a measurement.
{"material": "amorphous Ga₀.₆Zr₀.₄O₁.₇ on Si", "family": "amorphous insulators on silicon, germanium and other cubic channels", "design": {"channel": "Si", "host": "Ga", "guest": "Zr", "share": 0.4, "nitrogen": 0}, "what": "band alignment of amorphous Ga₀.₆Zr₀.₄O₁.₇ and Si(001), as the mean of 10 stacks", "method": "A stack is periodic, with two abrupt interfaces on Si(001), and has no native oxide, interlayer, hydrogen or fixed charge. The insulator has just enough extra anions to take the electrons of the faces' cut bonds. The insulator was melted and quenched between the faces by the learned potential PET-MAD, with every mass set to 25 u, under restraints that keep the channel whole, its back bonds free of anions, the anions apart and the film unpolarised. Then r²SCAN relaxed it for up to about eight steps at one k-point, with the channel's inner planes held, and lined up the two sides by the potentials at their atoms. The insulator's edges are medians over 6 cells of the glass alone, which PET-MAD quenched and r²SCAN relaxed. They are from PBE0 with 1/ε∞ of exact exchange, in one snapshot of PET-MAD's zero-point and 300 K vibrations. The channel's edges are HSE06's at r²SCAN's lattice, with the valence edge raised as spin–orbit coupling raises r²SCAN's. The code is our DFT code, but for the channel's lattice and spin–orbit shift and the glass's ε∞, which are VASP's. The optical permittivity is from r²SCAN in VASP.", "check_against_measurements": {"summary": "This method failed its check, against internal photoemission from one group on 12 channels and photoemission from seven groups on silicon. Between channels, a change in the insulator's conduction edge over the channel's valence edge was 0.68 eV off (root mean square), where 0.5 was allowed and predicting no change gives 0.70. A change of insulator was 0.69 eV off for electrons, against 0.64, and 0.87 for holes, against 0.92. Without silica, both were about twice as far off as predicting no change. Against internal photoemission, the conduction edges of insulators other than silica lay 0.5 eV too low on silicon, on average, and 0.5 eV too high on germanium. Barriers for holes were 0.7 eV too high on average, and Al₂O₃'s and HfO₂'s on silicon 0.9 to 2.3 eV too high. Nine of the alloy channels weren't compared, SiGe among them. The channel's gap, which the barrier for electrons subtracts, is unchecked, as are the density, the permittivity and the bonds.", "properties": {}}, "caveats": ["The potential feels no long-range field, and it sets where the ions near the interface end up, and so the interface's dipole. Melting eight pairs again in r²SCAN moved their mean barriers by up to 0.7 eV, and the standard errors leave that out.", "A stack has a gap if r²SCAN gives it over 0.3 eV at its one k-point. The others are averaged in, and the mean is unsound if they are the majority.", "By our own rule, a cell is partly crystallised if its cations' strongest Bragg peak is over half a perfect crystal's. Glassy ones have 0.15 to 0.4 of it, and some lie between.", "The hybrid's gaps of these glasses can miss those of real films by about 2 eV either way. Silica's is 9.9 eV against a measured 8.9 (Afanas'ev and Stesmans, 2000)."], "percent_of_stacks_with_a_gap": 70.0, "channel_gap_ev": 1.117, "values": {"electron_barrier_ev": -0.024, "hole_barrier_ev": 4.195, "insulator_gap_ev": 5.289, "density_g_cm3": 5.076, "optical_permittivity": 3.842}, "standard_errors_of_sampling": {"electron_barrier_ev": 0.119, "hole_barrier_ev": 0.118, "insulator_gap_ev": 0.082, "density_g_cm3": 0.072, "optical_permittivity": 0.059}, "standard_deviation_between_stacks_ev": 0.336, "with_the_glass_edges_from": {"r2scan": {"electron_barrier_ev": -0.662, "hole_barrier_ev": 3.161}, "hse06": {"electron_barrier_ev": -0.306, "hole_barrier_ev": 3.92}, "dielectric_dependent_pbe0_at_rest": {"electron_barrier_ev": 0.058, "hole_barrier_ev": 4.4}}, "partly_crystallised_but_counted_with_the_rest": {"stacks": "0 of 10", "cells_of_the_glass": "0 of 6"}, "definitions": "The barrier for holes is the channel's valence edge less the insulator's, and that for electrons is the insulator's conduction edge less the channel's. By our own rule, the glass's valence edge passes over one filled level for every 20 anions, which in oxides usually puts it 0.2 to 0.7 eV under the highest, and with nitrogen can put it further. Its conduction edge passes over up to as many empty levels that are spread over fewer than ten atoms.", "run_times": ["r²SCAN and HSE06 on the channel's crystal in our DFT code (8 atoms): 26 s on 16 vCPUs (Intel Xeon).", "melt, quench and vibrations of the glass with PET-MAD, 6 runs (108 atoms): 845 to 2,530 s each on 4 vCPUs (AMD EPYC, Intel Xeon).", "r²SCAN relaxation of the glass in our DFT code, 6 runs (108 atoms): 100 to 278 s each on 16 vCPUs (AMD EPYC, Intel Xeon).", "levels of the glass in our DFT code, once with HSE06 and twice with dielectric-dependent PBE0, 6 runs (108 atoms): 224 to 487 s each on 16 vCPUs (AMD EPYC, Intel Xeon).", "melt and quench of the insulator on the channel with PET-MAD, 10 runs (231 atoms): 720 to 1,363 s each on 16 vCPUs (AMD EPYC, Intel Xeon).", "r²SCAN relaxation of the stack in our DFT code, 10 runs (231 atoms): 115 to 566 s each on 16 vCPUs (AMD EPYC, Intel Xeon)."]}